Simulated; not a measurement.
{"formula": "CeFe2Ge2", "space_group": "I4/mmm", "property": "plasma frequency and Fermi velocity", "method": {"name": "r²SCAN", "program": "The DFT code and BoltzTraP2 26.3.1", "known_error": "In our tests on 28 metals, its plasma frequencies missed the measured ones by 13% in the median and were mostly too high, most of all in the magnets Fe and FeSn, at 1.7 and 2.6 times the measured."}, "notes": ["BoltzTraP2 interpolated the bands from 210 irreducible k-points. The sums over the Fermi surface are at 300 K, without spin–orbit coupling. The plasma frequency is Drude's, unscreened. All electrons are taken to have one mean free path λ, which isn't calculated. Correlations that make electrons heavier are left out.", "These are the figures of the magnetic order that is given, and can change much with that order.", "Where Ce's 4f states lie at the Fermi level, their correlation can make the real velocity and plasma frequency far lower.", "The remaining notes are on the crystal's structure and ground state.", "r²SCAN leaves the 4f electron of trivalent Ce at the Fermi level, which can make an insulator a metal. A partly filled 4f shell has several states in r²SCAN, and a calculation can end in one that is up to 0.1 eV per atom above the lowest. r²SCAN puts the magnetic metals Cr, Fe and Co too low in energy beside many of their compounds, so one that has been made can seem unstable, most of all where that element is among its competing phases.", "r²SCAN can give a metal moments that are too large, or that the real one lacks, and can choose the wrong order."], "values": {"plasma_frequency_eV": 2.24, "rms_fermi_velocity_1e5_m_per_s": 3.02, "resistivity_times_mean_free_path_1e-16_ohm_m2": 31.3, "lowest_plasma_frequency_eV": 1.75, "highest_plasma_frequency_eV": 2.45, "resistivity_times_mean_free_path_along_best_axis_1e-16_ohm_m2": 26.0, "resistivity_times_mean_free_path_along_worst_axis_1e-16_ohm_m2": 53.3, "spin_polarisation_of_current_percent": 3}, "structure": {"cell": {"a": 3.998, "c": 11.011}, "sites": [["Ce", "2a", 0, 0, 0], ["Fe", "4d", 0, 0.5, 0.25], ["Ge", "4e", 0, 0, 0.3825]], "relaxed_in": "r²SCAN", "starting_structure": "a calculated one from the Materials Project"}, "ground_state": {"method": "r²SCAN", "program": "dft", "energy_above_hull_meV_per_atom": 2, "magnetic_order": "ferromagnetic"}, "notes_on_the_results": {"notes": ["The plasma frequency is 2.45 eV in the ab plane and 1.75 along c, with a root mean square of 2.24.", "The resistivity times λ is 26.0 × 10⁻¹⁶ Ω m² in the ab plane and 53.3 along c, with a harmonic mean of 31.3.", "The mean plasma frequency is 1.60 eV for the majority spin and 1.56 eV for the minority spin, which add in squares. In these sums the two spins have 0.21 and 0.16 states per eV and atom, with root-mean-square velocities of 2.89 and 3.16 × 10⁵ m/s. With one relaxation time, the current's spin polarisation is 3%, in favour of the majority spin."]}, "run_times": {"this_property": ["r²SCAN single point with band energies (5 atoms, 972 k-points, bands at 89 k-points, spin-polarised): 2.5 min on 4 vCPUs (AMD EPYC).", "r²SCAN single point with band energies, 2 runs (5 atoms, 972 k-points, spin-polarised): 27 s (bands at 210 k-points) and 33 s (bands at 320 k-points) on 16 vCPUs (AMD EPYC).", "BoltzTraP2, band interpolation and Boltzmann transport, 2 runs (5 atoms, 9 bands): 5 s (89 irreducible k-points) and 7 s (210 irreducible k-points) on 4 vCPUs (AMD EPYC).", "Together these used 27 vCPU-minutes."]}}